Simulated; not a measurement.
{"material": "amorphous SiSnO₄ on 4H-SiC", "family": "amorphous insulators on GaN and silicon carbide", "design": {"channel": "4H-SiC", "host": "Si", "guest": "Sn", "share": 0.5, "nitrogen": 0}, "what": "one cell of amorphous SiSnO₄", "formula": "Sn19O76Si19", "method": "Quenched from the melt with the learned potential PET-MAD, which also gave the vibrations, and relaxed with its cell in r²SCAN (our DFT code). The gap with vibrations is from one snapshot, so its difference from the gap at rest is noisy. A gap is at Γ. It passes over one filled level for every 20 anions, and up to as many empty ones that are spread over fewer than ten atoms. The optical permittivity is from r²SCAN in VASP.", "check_against_measurements": {"summary": "Barriers for holes were compared with 18 photoemission values from three groups, mostly of simple oxides on GaN. A change of insulator within one group's values was 0.63 eV off, against 1.03 eV for predicting no change, but among the metal oxides alone it was hardly better than predicting no change. Barriers for electrons failed the same check (1.6 eV off, no better than no change), and oxynitrides, the interface's own dipole and the other properties are unchecked.", "properties": {"barrier for holes": {"bar": "missed, with an error in a change of 0.63 eV, where 0.5 was allowed and predicting no change gives 1.03", "least_change_taken_as_resolved": "0.65 eV"}}, "failed": {"barrier for electrons": "an error in a change of 1.63 eV, against a bar of 0.50 and 1.60 for predicting no change"}}, "known_limit": "Against 12 measured cases on GaN and SiC, ten of this method's conduction edges were within about 0.8 eV, as often high as low. MgO's was about 3 eV too low, and that of an oxide of Al and Ti 1.5 eV too high. So a change in the barrier for electrons between insulators was no better than predicting none.", "caveats": ["By our own rule, a cell is partly crystallised if its cations' strongest Bragg peak is over half a perfect crystal's. Glassy ones have 0.15 to 0.4 of it, and some lie between.", "The hybrid's gaps of these glasses can miss those of real films by about 2 eV either way. Silica's is 9.9 eV against a measured 8.9 (Afanas'ev and Stesmans, 2000), and MgO's barriers on GaN are 2.3 eV for holes and 0.1 for electrons, against a measured 1.2 and 2.8 (Supardan and colleagues, 2019)."], "quench_ps": 14.7, "partly_crystallised": false, "density_g_cm3": 3.651, "optical_permittivity_zz": 2.668, "gap_ev": {"r2scan": 2.812, "hse06": 3.9, "dielectric_dependent_pbe0": 5.897, "dielectric_dependent_pbe0_with_vibrations": 5.685}, "cations": {"Si": {"anions_around": 4.0, "median_bond_angstrom": 1.623}, "Sn": {"anions_around": 4.789, "median_bond_angstrom": 1.971}}, "largest_force_left_ev_angstrom": 0.031, "structure_from_learned_potential": {"lattice_angstrom": [[12.225, 0.0, 0.0], [0.0, 12.225, 0.0], [0.0, 0.0, 12.225]], "sites_fractional": [["O", 0.5861, 0.9076, 0.2767], ["O", 0.5307, 0.239, 0.5495], ["O", 0.2035, 0.4981, 0.8405], ["Sn", 0.4491, 0.2616, 0.411], ["Si", 0.9962, 0.1364, 0.0794], ["O", 0.6908, 0.9049, 0.7583], ["O", 0.0428, 0.4934, 0.0566], ["Sn", 0.3723, 0.7878, 0.0002], ["Si", 0.3443, 0.4663, 0.3424], ["O", 0.01, 0.128, 0.217], ["Si", 0.3183, 0.5619, 0.8721], ["O", 0.1622, 0.0432, 0.4772], ["O", 0.4274, 0.0584, 0.8654], ["Si", 0.8623, 0.7514, 0.2852], ["Si", 0.1982, 0.0747, 0.7146], ["Si", 0.1971, 0.1715, 0.5019], ["Sn", 0.6183, 0.0485, 0.3376], ["O", 0.3373, 0.8034, 0.6273], ["Si", 0.6011, 0.5419, 0.6938], ["O", 0.7669, 0.3241, 0.9453], ["O", 0.704, 0.5048, 0.623], ["O", 0.6134, 0.8165, 0.4694], ["Sn", 0.1067, 0.3808, 0.9612], ["Sn", 0.2426, 0.9032, 0.405], ["O", 0.3572, 0.5993, 0.5543], ["O", 0.7382, 0.2155, 0.5117], ["O", 0.2994, 0.3995, 0.6336], ["Si", 0.8691, 0.697, 0.521], ["O", 0.9781, 0.7074, 0.5969], ["Sn", 0.1538, 0.4156, 0.6998], ["O", 0.3123, 0.7648, 0.3605], ["O", 0.9152, 0.6418, 0.234], ["O", 0.888, 0.345, 0.5755], ["O", 0.418, 0.4814, 0.8965], ["O", 0.2517, 0.8835, 0.9616], ["Sn", 0.4753, 0.1792, 0.9609], ["Sn", 0.7784, 0.2676, 0.2759], ["O", 0.569, 0.6707, 0.6878], ["O", 0.18, 0.2721, 0.2245], ["O", 0.5257, 0.299, 0.8641], ["O", 0.597, 0.4415, 0.0156], ["O", 0.084, 0.4633, 0.5641], ["O", 0.6664, 0.1201, 0.6903], ["Si", 0.7141, 0.3908, 0.0511], ["O", 0.1988, 0.1155, 0.8393], ["O", 0.3766, 0.9528, 0.484], ["O", 0.0431, 0.2427, 0.0217], ["O", 0.0954, 0.9952, 0.6932], ["O", 0.6232, 0.0873, 0.9463], ["O", 0.5202, 0.7063, 0.3116], ["Sn", 0.5527, 0.9615, 0.8346], ["Sn", 0.045, 0.2795, 0.3076], ["O", 0.4256, 0.4316, 0.4522], ["O", 0.7705, 0.7237, 0.6], ["O", 0.916, 0.1266, 0.5992], ["O", 0.9103, 0.8559, 0.216], ["O", 0.1044, 0.2511, 0.4558], ["O", 0.7903, 0.4886, 0.0947], ["O", 0.3137, 0.1923, 0.4492], ["Si", 0.8717, 0.2252, 0.5231], ["Si", 0.3086, 0.6793, 0.6489], ["O", 0.506, 0.8332, 0.9228], ["Si", 0.383, 0.926, 0.6134], ["O", 0.2274, 0.4605, 0.3985], ["O", 0.7519, 0.1093, 0.2797], ["O", 0.3844, 0.7657, 0.1567], ["O", 0.163, 0.9317, 0.2689], ["O", 0.5163, 0.1672, 0.3038], ["O", 0.0662, 0.0278, 0.0442], ["O", 0.2569, 0.3644, 0.0122], ["O", 0.8948, 0.7723, 0.4135], ["O", 0.8639, 0.576, 0.4673], ["Si", 0.3924, 0.4741, 0.5796], ["Sn", 0.6367, 0.8037, 0.6277], ["Sn", 0.7688, 0.1652, 0.9519], ["Sn", 0.9313, 0.497, 0.171], ["O", 0.0624, 0.3434, 0.807], ["O", 0.7289, 0.7472, 0.2876], ["Si", 0.3933, 0.7075, 0.2741], ["Sn", 0.0135, 0.9786, 0.5556], ["O", 0.0274, 0.4472, 0.3438], ["Si", 0.6323, 0.1558, 0.5666], ["O", 0.3112, 0.011, 0.6825], ["Si", 0.0968, 0.7109, 0.5436], ["O", 0.177, 0.6698, 0.6411], ["O", 0.3648, 0.5747, 0.274], ["O", 0.8545, 0.0893, 0.8424], ["Si", 0.6155, 0.7929, 0.3398], ["O", 0.8817, 0.9153, 0.6284], ["O", 0.3043, 0.6465, 0.9712], ["Si", 0.5385, 0.4274, 0.8975], ["O", 0.7204, 0.3911, 0.3657], ["O", 0.9465, 0.0004, 0.4131], ["O", 0.1068, 0.6328, 0.4366], ["O", 0.6164, 0.0429, 0.4982], ["O", 0.3808, 0.3546, 0.2782], ["O", 0.9191, 0.3333, 0.2071], ["O", 0.8658, 0.1197, 0.0696], ["Sn", 0.007, 0.9704, 0.271], ["O", 0.3487, 0.6348, 0.7646], ["O", 0.5, 0.4676, 0.6494], ["O", 0.3175, 0.1278, 0.0529], ["Sn", 0.2123, 0.0348, 0.9758], ["Sn", 0.8053, 0.0297, 0.7059], ["Si", 0.1066, 0.4997, 0.4383], ["O", 0.9031, 0.2335, 0.3923], ["O", 0.6165, 0.4991, 0.8173], ["O", 0.6959, 0.2928, 0.14], ["Sn", 0.7842, 0.445, 0.5032], ["O", 0.1223, 0.8381, 0.5057], ["O", 0.4663, 0.2668, 0.0931], ["O", 0.193, 0.1851, 0.6361], ["O", 0.5056, 0.9176, 0.6695], ["Sn", 0.3107, 0.2775, 0.1356]]}, "structure_after_r2scan": {"lattice_angstrom": [[12.488, 0.08, 0.353], [0.08, 12.245, 0.084], [0.353, 0.084, 11.923]], "sites_fractional": [["O", 0.5921, 0.9124, 0.2683], ["O", 0.5159, 0.227, 0.5564], ["O", 0.2167, 0.4932, 0.8448], ["Sn", 0.442, 0.2546, 0.4156], ["Si", 0.9971, 0.1437, 0.0886], ["O", 0.6808, 0.9001, 0.7514], ["O", 0.0433, 0.496, 0.0529], ["Sn", 0.3719, 0.7868, 0.0], ["Si", 0.3501, 0.4652, 0.3445], ["O", 0.0012, 0.1369, 0.2276], ["Si", 0.3217, 0.5667, 0.8761], ["O", 0.1617, 0.0406, 0.4751], ["O", 0.4309, 0.0798, 0.8489], ["Si", 0.8669, 0.7533, 0.2825], ["Si", 0.1876, 0.0574, 0.7203], ["Si", 0.191, 0.1669, 0.5064], ["Sn", 0.6212, 0.0491, 0.3365], ["O", 0.3456, 0.7939, 0.6016], ["Si", 0.5884, 0.5431, 0.6763], ["O", 0.7661, 0.3229, 0.9285], ["O", 0.6647, 0.509, 0.5706], ["O", 0.6312, 0.8252, 0.4626], ["Sn", 0.1202, 0.3805, 0.9703], ["Sn", 0.2478, 0.9077, 0.3997], ["O", 0.3427, 0.5856, 0.5563], ["O", 0.7247, 0.2271, 0.5246], ["O", 0.2986, 0.3804, 0.6333], ["Si", 0.8715, 0.6984, 0.5308], ["O", 0.9782, 0.718, 0.6002], ["Sn", 0.1588, 0.4143, 0.706], ["O", 0.3204, 0.7697, 0.3553], ["O", 0.9146, 0.6372, 0.2363], ["O", 0.8741, 0.3477, 0.5843], ["O", 0.4293, 0.4988, 0.8978], ["O", 0.2497, 0.8838, 0.9897], ["Sn", 0.4793, 0.1872, 0.9545], ["Sn", 0.788, 0.2687, 0.2682], ["O", 0.5536, 0.6711, 0.6735], ["O", 0.1825, 0.2571, 0.2405], ["O", 0.5282, 0.3103, 0.8572], ["O", 0.604, 0.4466, 0.0074], ["O", 0.0886, 0.4664, 0.5751], ["O", 0.6503, 0.1101, 0.6993], ["Si", 0.718, 0.393, 0.0383], ["O", 0.1824, 0.0932, 0.8491], ["O", 0.375, 0.9624, 0.4778], ["O", 0.0723, 0.2315, 0.0262], ["O", 0.0824, 0.9895, 0.6935], ["O", 0.6187, 0.0935, 0.9522], ["O", 0.5301, 0.7108, 0.3184], ["Sn", 0.5454, 0.9728, 0.8182], ["Sn", 0.0435, 0.2799, 0.3197], ["O", 0.4269, 0.4246, 0.4541], ["O", 0.7681, 0.7164, 0.613], ["O", 0.8971, 0.1249, 0.602], ["O", 0.9281, 0.8519, 0.2124], ["O", 0.0937, 0.244, 0.4714], ["O", 0.7945, 0.4881, 0.0784], ["O", 0.3036, 0.1946, 0.4449], ["Si", 0.8563, 0.2291, 0.5317], ["Si", 0.3033, 0.679, 0.6453], ["O", 0.494, 0.846, 0.9109], ["Si", 0.3797, 0.92, 0.607], ["O", 0.2308, 0.4613, 0.3974], ["O", 0.753, 0.114, 0.278], ["O", 0.4144, 0.7576, 0.1504], ["O", 0.1783, 0.9402, 0.2587], ["O", 0.5153, 0.1626, 0.3057], ["O", 0.0591, 0.0216, 0.0709], ["O", 0.2626, 0.3743, 0.0272], ["O", 0.885, 0.7704, 0.4152], ["O", 0.883, 0.574, 0.4874], ["Si", 0.387, 0.4645, 0.5839], ["Sn", 0.6341, 0.8004, 0.6236], ["Sn", 0.7629, 0.1655, 0.9572], ["Sn", 0.9231, 0.4983, 0.163], ["O", 0.0706, 0.3425, 0.8199], ["O", 0.737, 0.7546, 0.2728], ["Si", 0.4091, 0.7076, 0.2755], ["Sn", 0.0113, 0.9736, 0.5519], ["O", 0.032, 0.4428, 0.3568], ["Si", 0.6232, 0.1547, 0.5732], ["O", 0.297, 0.9855, 0.6905], ["Si", 0.0972, 0.7135, 0.5443], ["O", 0.1739, 0.6798, 0.6447], ["O", 0.3822, 0.5756, 0.2816], ["O", 0.8386, 0.0737, 0.8474], ["Si", 0.6243, 0.7976, 0.3317], ["O", 0.8776, 0.9114, 0.6249], ["O", 0.2986, 0.6488, 0.9791], ["Si", 0.545, 0.4367, 0.89], ["O", 0.7463, 0.4063, 0.3473], ["O", 0.9572, 0.9947, 0.4047], ["O", 0.1095, 0.632, 0.4385], ["O", 0.6255, 0.0439, 0.5], ["O", 0.382, 0.3527, 0.2786], ["O", 0.9294, 0.3375, 0.2046], ["O", 0.8722, 0.1413, 0.0668], ["Sn", 0.0227, 0.9693, 0.2558], ["O", 0.3412, 0.6471, 0.7668], ["O", 0.4825, 0.4683, 0.6633], ["O", 0.3145, 0.1293, 0.0557], ["Sn", 0.2082, 0.0346, 0.996], ["Sn", 0.7957, 0.0229, 0.7055], ["Si", 0.1104, 0.499, 0.4428], ["O", 0.8955, 0.2367, 0.3982], ["O", 0.6241, 0.5014, 0.7978], ["O", 0.7042, 0.2939, 0.1325], ["Sn", 0.791, 0.4507, 0.4945], ["O", 0.1235, 0.8382, 0.498], ["O", 0.464, 0.2651, 0.0937], ["O", 0.1934, 0.1703, 0.6435], ["O", 0.4982, 0.9157, 0.6613], ["Sn", 0.3105, 0.2742, 0.1438]]}, "run_times": ["r²SCAN and HSE06 on the channel's crystal in our DFT code (8 atoms): 8 s on 16 vCPUs (Intel Xeon).", "melt, quench and vibrations of the glass with PET-MAD, 6 runs (114 atoms): 2,376 to 2,597 s each on 4 vCPUs (AMD EPYC).", "r²SCAN relaxation of the glass in our DFT code, 6 runs (114 atoms): 171 to 1,532 s each on 16 vCPUs (AMD EPYC, Intel Xeon).", "levels of the glass in our DFT code, once with HSE06 and twice with dielectric-dependent PBE0, 6 runs (114 atoms): 334 to 746 s each on 16 vCPUs (AMD EPYC, Intel Xeon).", "melt and quench of the insulator on the channel with PET-MAD, 10 runs (288 atoms): 1,012 to 2,187 s each on 16 vCPUs (AMD EPYC, Intel Xeon).", "r²SCAN relaxation of the stack in our DFT code, 10 runs (384 atoms): 265 to 891 s each on 16 vCPUs (AMD EPYC, Intel Xeon)."]}